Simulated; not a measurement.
{"series": "Al in place of Cu at the grain boundaries of CuAl2 (θ phase)", "what_changes": "the boundary", "about": "These values are gathered from the members' own records, and the series may have further members that aren't given here. A pair of members is compared in the methods that have both. The methods disagree on it if two put it in opposite orders, each by more than any stated margin, and it's otherwise too close to tell if one is within that margin. Signs are counted likewise. A percentage is null where the mean size is within the margin. Agreement between methods doesn't show that they're right.", "quantities": [{"quantity": "segregation energy, in eV: the guest's lowest form at the boundary less its lowest in the bulk, so negative where it's bound", "methods_and_checks": ["r²SCAN relaxations, from a learned potential's search, with the other methods as single points on those structures, scaled to their own lattices. They're at 0 K, with one guest in a small periodic cell. A guest is kept to its named sort of site, in the bulk too, though it may prefer another. In our tests on 6 cases in conducting compounds, twice the area moved the lowest segregation energy by 0.03 eV on average (3% of the mean size, and at most 0.05 eV), and the change in the work of separation by 0.02 eV on average (2% of the mean size, and at most 0.03 eV). Harder searches on other potentials found a form over 0.05 eV lower, in the bulk or at the boundary, in 1 of 20 random cases, and on the faces in 1 of 20. The wider cells were of NiAl, RuAl and TiN, the searches were in those, ZrN and TaN, and neither had a silicide or an antisite. Too few measurements could be compared to pass or fail our segregation energies in conducting compounds. Against the only one, a loosely measured free energy in NiAl, r²SCAN bound the guest too strongly, by 438% of the measured size."], "members": [{"member": "(101)[010] symmetric tilt boundary", "r²SCAN": -0.02, "PBEsol": -0.02, "RPBE": -0.01}, {"member": "(112)[1-10] symmetric tilt boundary", "r²SCAN": -0.21, "PBEsol": -0.2, "RPBE": -0.12}, {"member": "Σ5 (310)[001] symmetric tilt boundary", "r²SCAN": -0.03, "PBEsol": -0.01, "RPBE": -0.01}, {"member": "(211) twin boundary", "r²SCAN": -0.39, "PBEsol": -0.38, "RPBE": -0.31}, {"member": "metastable form of the Σ5 (310)[001] symmetric tilt boundary", "r²SCAN": -0.26, "PBEsol": -0.29, "RPBE": -0.21}], "agreement": {"margin": 0.05, "all methods": {"on_each_member's_sign": {"agree": 3, "disagree": 0, "too_close_to_tell": 2}, "on_each_pair's_order": {"agree": 8, "disagree": 0, "too_close_to_tell": 2}}, "PBEsol against r²SCAN": {"on_each_member's_sign": {"agree": 3, "disagree": 0, "too_close_to_tell": 2}, "on_each_pair's_order": {"agree": 8, "disagree": 0, "too_close_to_tell": 2}, "mean_difference": 0.002, "mean_absolute_difference_as_percent_of_the_mean_size": 7.7, "mean_absolute_difference_in_changes_between_members_as_percent_of_their_mean_size": 11.3}, "RPBE against r²SCAN": {"on_each_member's_sign": {"agree": 3, "disagree": 0, "too_close_to_tell": 2}, "on_each_pair's_order": {"agree": 8, "disagree": 0, "too_close_to_tell": 2}, "mean_difference": 0.05, "mean_absolute_difference_as_percent_of_the_mean_size": 27.5, "mean_absolute_difference_in_changes_between_members_as_percent_of_their_mean_size": 22.7}}}, {"quantity": "change in the ideal work of separation, in eV for each guest, when the boundary is parted into two free faces, with the guest in its lowest form on or just under either face", "methods_and_checks": ["r²SCAN relaxations, from a learned potential's search, with the other methods as single points on those structures, scaled to their own lattices. They're at 0 K, with one guest in a small periodic cell. A guest is kept to its named sort of site, in the bulk too, though it may prefer another. In our tests on 6 cases in conducting compounds, twice the area moved the lowest segregation energy by 0.03 eV on average (3% of the mean size, and at most 0.05 eV), and the change in the work of separation by 0.02 eV on average (2% of the mean size, and at most 0.03 eV). Harder searches on other potentials found a form over 0.05 eV lower, in the bulk or at the boundary, in 1 of 20 random cases, and on the faces in 1 of 20. The wider cells were of NiAl, RuAl and TiN, the searches were in those, ZrN and TaN, and neither had a silicide or an antisite. Too few measurements could be compared to pass or fail our changes to cohesion in conducting compounds. r²SCAN had the right sign for 0 of 2 guests that mechanical tests find to strengthen NiAl's boundaries, or for 2 of 2 with the guest left where the cut finds it. No other compound was checked."], "members": [{"member": "(101)[010] symmetric tilt boundary", "r²SCAN": -0.62, "PBEsol": -0.57, "RPBE": -0.42}, {"member": "(112)[1-10] symmetric tilt boundary", "note": "So its faces are metastable, and the value of a guest that disturbs them is unsure by up to about 0.7 eV.", "r²SCAN": -0.45, "PBEsol": -0.42, "RPBE": -0.35}, {"member": "Σ5 (310)[001] symmetric tilt boundary", "r²SCAN": -1.0, "PBEsol": -0.96, "RPBE": -0.73}, {"member": "(211) twin boundary", "r²SCAN": -0.24, "PBEsol": -0.24, "RPBE": -0.1}, {"member": "metastable form of the Σ5 (310)[001] symmetric tilt boundary", "r²SCAN": -0.75, "PBEsol": -0.65, "RPBE": -0.51}], "agreement": {"margin": 0.05, "all methods": {"on_each_member's_sign": {"agree": 5, "disagree": 0}, "on_each_pair's_order": {"agree": 10, "disagree": 0}}, "PBEsol against r²SCAN": {"on_each_member's_sign": {"agree": 5, "disagree": 0}, "on_each_pair's_order": {"agree": 10, "disagree": 0}, "mean_difference": 0.044, "mean_absolute_difference_as_percent_of_the_mean_size": 7.2, "mean_absolute_difference_in_changes_between_members_as_percent_of_their_mean_size": 12.1}, "RPBE against r²SCAN": {"on_each_member's_sign": {"agree": 5, "disagree": 0}, "on_each_pair's_order": {"agree": 10, "disagree": 0}, "mean_difference": 0.19, "mean_absolute_difference_as_percent_of_the_mean_size": 31.0, "mean_absolute_difference_in_changes_between_members_as_percent_of_their_mean_size": 24.2}}}]}